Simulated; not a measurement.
{"formula": "GaV4S8", "space_group": "F-43m", "property": "the elastic constants, and the bulk, shear and Young's moduli", "method": {"name": "small strains, starting from the crystal as relaxed in r²SCAN+rVV10", "program": "our DFT code", "run_in": "r²SCAN+rVV10", "as_run": ["Our DFT code strained the relaxed crystal, in r²SCAN+rVV10."], "in_general": "The cell is strained slightly along each independent direction, its atoms are relaxed, and the elastic constants are read from the stresses, in the ground state's own method and magnetic order. The moduli are Hill's means for a dense polycrystal at 0 K. They say how a perfect crystal gives at first, and nothing of when it yields or breaks. Our DFT code, VASP or ABINIT gives the forces and stresses, and our own scripts fit the constants to them. Outside our DFT code they also relax the atoms, and they correct VASP's stress for its cutoff.", "caveats": ["The ground state's runs didn't search the filling of the open d or f shell, so a state of lower energy, perhaps with a gap, may have been missed."]}, "notes": ["Our DFT code strained the relaxed crystal, in r²SCAN+rVV10."], "values": {"bulk_modulus_in_GPa": 86, "shear_modulus_in_GPa": 53, "Young's_modulus_in_GPa": 132}, "structure": {"cell": {"a": 9.658}, "sites": [["Ga", "4a", 0, 0, 0], ["V", "16e", 0.3939, 0.3939, 0.3939], ["S", "16e", 0.1358, 0.1358, 0.1358], ["S", "16e", 0.6293, 0.6293, 0.6293]], "relaxed_in": "r²SCAN+rVV10", "starting_structure": "a measured one from the Crystallography Open Database"}, "notes_on_the_results": {"notes": ["Elastic constants in GPa (atoms relaxed under strains of about 2%): C₁₁ = 144, C₁₂ = 57.3, C₄₄ = 60.2.", "A polycrystal, by Hill's mean: bulk modulus 86.2 GPa, shear modulus 52.8 GPa, Young's modulus 132 GPa, Poisson's ratio 0.25."]}, "run_times": {"this_calculation": ["Our DFT code, r²SCAN+rVV10 relaxation in a fixed cell for the elastic constants, 3 runs (13 atoms, 10×10×10 k-mesh, spin-polarised): from 44 s (3 steps) to 13 min (7 steps) on 16 vCPUs, summing to 20 min."]}}